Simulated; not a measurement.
{"film": "amorphous Ga–Zn oxide (Ga:Zn = 1:5)", "defect": "one N in place of an O", "series": "N atoms in place of O in amorphous Ga–Zn oxide (Ga:Zn = 1:5), from site to site", "method": "Plane-wave PAW DFT in our DFT code, at the one k-point (¼, ¼, ¼) and at the film's own fixed lattice. r²SCAN found the structures, with the middle of a smooth cutoff at 330 eV in the searches and then at 540 eV. HSE06, DD-PBE0 and HISS are single points at those structures, at 510 eV. DD-PBE0 has 1/ε∞ = 0.288 of exact exchange, by the film's calculated ε∞, and HISS is a double range-separated hybrid. An even number of electrons was relaxed without spin, and then tested for a lower magnetic state in r²SCAN, but not in the hybrids. \"HSE06, relaxed\" is no single point, but has each structure converged again in HSE06. At each charge DFT relaxed starting structures about the site. Where a first round of those gave a form of the wanted sort, with an even number of electrons, a learned potential proposed more. The lowest form of that sort was taken, which needn't be the lowest in the cell. Where hops were searched, it then settled, step by step, into any lower minimum that it reaches with its charge kept, either over less than 0.2 eV or, if that minimum is no hop away, by a way no higher than its lowest hop. The film wasn't annealed about it. At −1 it's the ion N³⁻ at the chosen O's site, or within 2.5 Å of it. At 0 that N has one hole, and at +1 it's bonded to a neighbouring O, wherever the two then lie. A lone N with two holes, or one that is bonded to several O, wasn't searched. A single hole counts as trapped if two atoms have at least 0.45 of its spin in r²SCAN, by Hirshfeld's moments. r²SCAN tends to spread a hole, and to distort the film too little about it. It may find none where a hybrid would, and the hybrids' single points may bind one too weakly. That, or a missed form, would make the correlation energy U too low. A formation energy has the Fermi level at the same method's conduction edge, counts N from ½N₂ and O from ½O₂ at rest, and has Kumagai and Oba's correction for a charge's images. A level (q/q′) is the Fermi level at which those charges' lowest forms tie. Unless they say otherwise, levels are counted from the same method's conduction edge in the perfect cell, with its atoms at rest, so a positive one is in the band. The valence edge is that cell's highest filled level, and a level under it means that the holes would rather be in the band. Two charges' forms may lie at different places, and what is calculated from both then includes the energy of that move. The edges are from a 2×2×2 mesh through Γ. Electrons that spread over more than a quarter of the atoms are the band's, and give no value. Atoms' charges and spins, lengths and harmonic wavenumbers are r²SCAN's, the last with all but the defect's own atoms held. A free energy adds the ideal gases, those atoms' modes and an O₂'s spin states, less the chosen O's three modes for each O of the film that those atoms include or replace, and no other change in the film's vibrations or edges. To see whether the glass itself had relaxed, each of r²SCAN's forms was undone and relaxed, which can miss a gain. A form one hop away wasn't, and may include one. It's the end of a hop that was recorded, and others may end lower. In, Ga and Zn count as bonded to O, F or N within 2.65, 2.35 and 2.5 Å, and to Cl within 0.35 more. Two anions are bonded within 2.1 Å, or 2.3 with Cl. A metal's count of O leaves out an added O₂. Its bond to O is broken or made if it passes that length by 0.15 Å on both sides. Coordinates are in Å from the middle of the defect's anions, or from the O that has most of a lone hole, as are a form's distances to the chosen site and to other forms. The film's change leaves out any atom that is added or taken out, with its bonds.", "film's_making": "The film is modelled by 7 cubic, periodic and stoichiometric cells of 150 atoms, with no surface and no hydrogen of their own. A learned potential cooled each from a melt, at 30 K/ps from 1,900 to 700 K, at no pressure. Most compositions were cooled more slowly, but those like this one then tend to crystallise. 1 more of this film's cells was dropped for beginning to crystallise. r²SCAN relaxed the cells to zero pressure, though a cube keeps a shear stress of about 1 GPa, and aged them: it put a vacancy (neutral, and +2) or a proton at each O, or a hydride beside each metal atom, relaxed, undid that and relaxed again, and kept any form that was over 0.04 eV lower with no O–O or metal–metal bond. A wider search can still find lower ones. A sputtered or ALD film isn't made so, and its structure may differ.", "known_errors": "At 30 sites of ten such defects in three compositions, r²SCAN's search was repeated with up to twice the starts and other random shakes. Of their 55 forms, 51 kept their energy within 0.05 eV. The other four differed by 0.3 to 0.5 eV (20 to 35% of r²SCAN's mean gap), two each way, so a search can miss a lower form. In cells four times as large, relaxed again in r²SCAN at the lower cutoff and with no new search, 55 formation energies moved by 0.13 eV, and 39 levels by 0.12 (root mean squares; both about 9% of that gap). Those of charged added O, of two holes and of two trapped electrons moved by up to 0.5. At the same structures, 16 r²SCAN levels differed in VASP by 0.04 eV, and 47 formation energies by 0.08 (root mean squares; 3 and 6% of that gap). From each method's conduction edge, 27 two-electron levels of added O, and of N, F or Cl in an O's place, lay on average 0.60 eV higher in r²SCAN than in the RPA with G₀W₀'s edge, and 0.42 higher in HSE06 (20 and 14% of G₀W₀'s gap). DD-PBE0's and HISS's differed from the RPA's by 2 and 4% of it (root mean squares).", "lab_check": "No energy or level of this defect in an amorphous film was compared with a measurement, so those and their trends with composition are unchecked. In crystals, the enthalpies of making Zn₃N₂, GaN and InN from their metals' oxides and N₂, with O₂ given off, were compared with measured ones, at 298 K and with r²SCAN's harmonic modes. HSE06's were 8% too low (0.39 eV for each N; a root mean square), which misses our bar of 0.2 eV, DD-PBE0's 8%, r²SCAN's 6% and HISS's 3%. HSE06's changes between metals were off by 22% of the measured changes, within our bar of 50%. In crystalline ZnO, the (0/−1) level's depth under the conduction edge was compared with a measured optical threshold. HSE06's was 45% too shallow (0.95 eV), which misses our bar of 0.3 eV, r²SCAN's 72%, DD-PBE0's 30% and HISS's 27%, though a threshold can overstate a level's depth. There HSE06 puts most of the neutral form's hole on N, as is observed. The level's change between oxides is unchecked. HSE06's gap of amorphous InGaZnO₄ is 21% under measured ones, and DD-PBE0's and HISS's are 8 to 9% over.", "cell": {"atoms": "Ga12 Zn60 O78", "side_Å": 12.46, "film's_density_g/cm³": 5.27}, "site": "cell 4, site 141 (GaZn2), an O that was chosen at random, apart from its cell's others", "that_O_in_the_perfect_film": {"its_metals_(and_how_many_O_each_has)": "Ga at 1.81 Å (4 O), Zn at 1.86 Å (4 O), Zn at 1.92 Å (4 O)", "Bader_charge_e": -1.28, "electron's_potential_energy_over_the_mean_at_O_eV": 0.3, "atoms_within_3.5_Å_of_it_xyz": "O 0.00 0.00 0.00; Ga -1.22 1.08 -0.80; Zn 1.18 0.29 1.41; Zn -0.93 -1.62 0.46; O 2.34 1.50 0.18; O -1.00 -2.25 -1.42; O 0.31 -1.46 2.43; O -1.84 2.16 0.57; O -2.67 -1.00 0.88; O -0.31 2.31 -1.98; O -2.29 0.32 -2.04; Zn 1.24 2.91 -0.56; Zn 0.42 -1.81 -2.73"}, "cell's_gap_eV": {"r²SCAN": 1.33, "HSE06": 2.53, "DD-PBE0": 3.6, "HISS": 3.41, "HSE06, relaxed": 2.57}, "calculated_static_permittivity_in_the_correction": 11.1, "charges": [{"charge": "+1", "starting_structures": "40", "it_is": "N bonded to an O", "bonds": ["O–N at 1.511 Å"], "its_anions": [{"atom": "O", "its_metals_(and_how_many_O_each_has)": "Zn at 1.99 Å (4 O), Zn at 2.14 Å (4 O), Zn at 2.22 Å (4 O)", "Bader_charge_e": -0.88}, {"atom": "N", "its_metals_(and_how_many_O_each_has)": "Zn at 1.91 Å (2 O), Ga at 2.00 Å (3 O), Zn at 2.02 Å (3 O)", "Bader_charge_e": -0.86}], "from_the_chosen_site_Å": 2.13, "film's_change": {"furthest_move": "Zn by 2.50 Å", "move_over_0.5_Å": "5 Zn, 1 Ga and 8 O", "bonds_broken": "1 Ga–O and 6 Zn–O", "bonds_made": "2 Ga–O and 4 Zn–O"}, "atoms_within_3.5_Å_xyz": "O -0.26 -0.41 -0.58; N 0.26 0.41 0.58; Ga -1.07 1.89 0.70; Zn 1.77 1.45 0.02; Zn -0.77 -2.29 -0.15; Zn -0.29 -0.32 2.38; Zn 1.13 -0.30 -2.21; Zn -1.59 0.45 -2.14; O -1.86 1.93 -0.92; O -2.01 0.77 1.99; O 1.64 1.57 -1.95; O 2.46 -1.44 -1.43; O 0.84 -2.97 0.97", "its_own_atoms'_wavenumbers_cm⁻¹": [777, 657, 522, 426, 338, 312], "formation_energy_eV": {"r²SCAN": 4.66, "HSE06": 4.93, "DD-PBE0": 5.46, "HISS": 5.62, "HSE06, relaxed": 4.97}, "of_which_the_images'_correction_in_r²SCAN_eV": 0.15, "to_add_for_a_free_energy_eV": {"against": "1 bar of N₂ and 0.2 bar of O₂"}}, {"charge": "0", "starting_structures": "8, of which 1 shared their charge with a band, or had no bond to hold it", "its_anions": [{"atom": "N", "its_metals_(and_how_many_O_each_has)": "Zn at 1.88 Å (3 O), Ga at 1.88 Å (3 O), Zn at 1.90 Å (2 O)", "Bader_charge_e": -1.14, "spin": 0.76}], "atoms_with_at_least_0.1_of_the_hole's_spin": [{"atom": "N", "its_metals_(and_how_many_O_each_has)": "Zn at 1.88 Å (3 O), Ga at 1.88 Å (3 O), Zn at 1.90 Å (2 O)", "Bader_charge_e": -1.14, "spin": 0.76, "is_the_defect's_own_atom": true}], "from_the_chosen_site_Å": 0.25, "film's_change": {"furthest_move": "Zn by 0.56 Å", "move_over_0.5_Å": "1 Zn", "bonds_broken": "1 Zn–O"}, "atoms_within_3.5_Å_xyz": "N 0.00 0.00 0.00; Zn 1.32 0.14 1.33; Ga -1.11 1.12 -1.03; Zn -1.05 -1.57 -0.24; O 2.45 1.30 -0.08; O -1.82 2.13 0.35; O -2.57 -1.13 0.74; O 0.65 -1.45 2.50; O -2.20 0.21 -2.18; Zn 1.39 2.77 -0.72; O -0.20 2.25 -2.25; O -0.90 -2.40 -1.90; Zn -2.95 0.72 1.40", "formation_energy_eV": {"r²SCAN": 4.39, "HSE06": 4.52, "DD-PBE0": 4.52, "HISS": 4.56, "HSE06, relaxed": 4.54}}, {"charge": "−1", "starting_structures": "25", "it_is": "a nitride ion", "its_anions": [{"atom": "N", "its_metals_(and_how_many_O_each_has)": "Ga at 1.86 Å (3 O), Zn at 1.87 Å (3 O), Zn at 1.95 Å (3 O), Zn at 2.04 Å (3 O)", "Bader_charge_e": -1.53}], "from_the_chosen_site_Å": 0.47, "film's_change": {"furthest_move": "Zn by 0.93 Å", "move_over_0.5_Å": "1 Zn and 1 O", "bonds_broken": "1 Zn–O", "bonds_made": "1 Ga–O and 1 Zn–O"}, "atoms_within_3.5_Å_xyz": "N 0.00 0.00 0.00; Ga -1.23 1.28 -0.57; Zn 0.99 0.54 1.50; Zn -1.19 -1.34 0.77; Zn 0.35 -1.12 -1.67; O -1.40 -2.02 -1.18; O 2.16 1.95 0.47; O -0.05 -1.32 2.71; O -1.95 2.31 0.81; O -2.20 0.73 -2.11; O -0.47 2.66 -1.72; O 0.59 0.11 -3.19; O -2.98 -0.76 1.10; Zn 1.02 3.27 -0.35", "its_own_atoms'_wavenumbers_cm⁻¹": [691, 593, 482], "highest_filled_Kohn–Sham_level,_where_it's_over_the_valence_edge_and_lies_at_the_defect,_from_the_conduction_edge_eV": {"r²SCAN": -0.53, "HSE06": -1.56, "DD-PBE0": -2.59, "HISS": -2.31, "HSE06, relaxed": -1.66}, "formation_energy_eV": {"r²SCAN": 4.16, "HSE06": 3.93, "DD-PBE0": 3.55, "HISS": 3.88, "HSE06, relaxed": 3.9}, "of_which_the_images'_correction_in_r²SCAN_eV": 0.14, "to_add_for_a_free_energy_eV": {"against": "1 bar of N₂ and 0.2 bar of O₂", "100 °C": -0.05}}], "between_the_charges'_forms_in_r²SCAN_Å": {"+1 and 0": 2.3, "+1 and −1": 1.9, "0 and −1": 0.7}, "levels_from_the_conduction_edge_eV": {"(+1/−1)": {"r²SCAN": -0.25, "HSE06": -0.5, "DD-PBE0": -0.95, "HISS": -0.87, "HSE06, relaxed": -0.53}, "(+1/0)": {"r²SCAN": -0.26, "HSE06": -0.41, "DD-PBE0": -0.94, "HISS": -1.06, "HSE06, relaxed": -0.43}, "(0/−1)": {"r²SCAN": -0.23, "HSE06": -0.59, "DD-PBE0": -0.97, "HISS": -0.68, "HSE06, relaxed": -0.63}}, "those_levels_over_the_valence_edge_eV": {"(+1/−1)": {"r²SCAN": 1.08, "HSE06": 2.04, "DD-PBE0": 2.65, "HISS": 2.54, "HSE06, relaxed": 2.04}, "(+1/0)": {"r²SCAN": 1.06, "HSE06": 2.13, "DD-PBE0": 2.67, "HISS": 2.35, "HSE06, relaxed": 2.13}, "(0/−1)": {"r²SCAN": 1.1, "HSE06": 1.95, "DD-PBE0": 2.63, "HISS": 2.73, "HSE06, relaxed": 1.94}}, "correlation_energy_U,_the_second_electron's_level_less_the_first's_eV": {"r²SCAN": 0.04, "HSE06": -0.18, "DD-PBE0": -0.03, "HISS": 0.37, "HSE06, relaxed": -0.2}, "stablest_of_these_charges_at_the_conduction_edge,_before_any_hop": {"r²SCAN": "−1", "HSE06": "−1", "DD-PBE0": "−1", "HISS": "−1", "HSE06, relaxed": "−1"}, "those_methods_agree_on_it": true, "formation_energy_of_this_site's_bare_vacancy,_before_any_settling_elsewhere,_by_charge_eV": {"+2": {"r²SCAN": 3.08, "HSE06": 3.41, "DD-PBE0": 4.38, "HISS": 4.46, "HSE06, relaxed": 3.47}, "0": {"r²SCAN": 3.51, "HSE06": 3.35, "DD-PBE0": 3.45, "HISS": 3.82, "HSE06, relaxed": 3.37}}, "energy_of_filling_it_from_½N₂,_with_electrons_at_the_conduction_edge_eV": {"from charge 0 to −1": {"r²SCAN": 0.66, "HSE06": 0.58, "DD-PBE0": 0.11, "HISS": 0.06, "HSE06, relaxed": 0.53}, "from charge +2 to −1": {"r²SCAN": 1.09, "HSE06": 0.53, "DD-PBE0": -0.82, "HISS": -0.58, "HSE06, relaxed": 0.43}}, "notes": ["At charge +1, the film doesn't go back once the defect is undone, but in r²SCAN stays 0.27 eV over where it began."], "note_on_the_runs": "A run of rough relaxations has up to four, with the time of all and the steps of the longest.", "run_times": ["rough r²SCAN relaxations of a search, in our DFT code, 35 runs (150 atoms): 104 to 1,657 s each on 4 vCPUs (AMD EPYC, Intel Xeon).", "relaxations with a learned potential, and not DFT, 2 runs (150 atoms): 5 s each on one shared H100.", "r²SCAN relaxation and single point, in our DFT code, 5 runs (150 atoms): 150 to 493 s each on 8 vCPUs (AMD EPYC, Intel Xeon).", "single points in HSE06, DD-PBE0, HISS, with the search for lower states, in our DFT code, 3 runs (150 atoms): 48 to 87 s each on one H100.", "HSE06 relaxation and single point, in our DFT code, 3 runs (150 atoms): 22 to 53 s each on one H100.", "r²SCAN force constants by finite differences, in our DFT code, 3 runs (150 atoms): 213 to 398 s each on 8 vCPUs (AMD EPYC, Intel Xeon).", "the molecule N₂ in each method, with its modes, in our DFT code (2 atoms): 271 s on 8 vCPUs (AMD EPYC 9755).", "the molecule O₂ in each method, in our DFT code (2 atoms): 270 s on 8 vCPUs (AMD EPYC).", "rough r²SCAN relaxations of a search, in our DFT code (150 atoms): 7 s on one H200.", "r²SCAN relaxation and single point, in our DFT code (150 atoms): 11 s on one H200.", "single points in HSE06, DD-PBE0, HISS, with the search for lower states, in our DFT code (150 atoms): 37 s on one H200.", "HSE06 relaxation and single point, in our DFT code (150 atoms): 18 s on one H200.", "single points in r²SCAN, HSE06, DD-PBE0, HISS, with the search for lower states, in our DFT code (150 atoms): 104 s on one H200.", "single points in HSE06, with the search for lower states, in our DFT code (150 atoms): 29 s on one H200."]}